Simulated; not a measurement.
{"formula": "FeGeOTe", "space_group": "P4/nmm", "property": "magnetic ground state among collinear orders", "method": {"name": "r²SCAN", "program": "dft", "known_error": "On metals of V to Ni other than oxides and halides in our tests, it told rightly whether a magnet has a net moment or is an antiferromagnet in 82 of 96, made strong magnets' net moments 14% too large on average, and gave moments to 13 of 22 that have no magnetic order. Its competing phases and elements may have used any of our builds. Put on one zero, their energies agreed within 0.13 meV per atom in nine of ten, but about one magnetic run in fifty ended in another state."}, "notes": ["The moments are spins alone, and a site's is that within a sphere whose radius is about 0.4 of its atom's shortest bond.", "The values with spin–orbit coupling rest on a further run, with no atom moved and the spins started along c. All the others leave it out.", "Plain r²SCAN's moments in the antiferromagnetic metals that we tested were about right where the measured ones are large, but 1 to 2 μB too high where those are about 2 μB or less. Plain r²SCAN also gives moments, small or large, to many metals that have no magnetic order."], "caution": "Some of these results are doubtful; see the notes after them.", "values": {"magnetic_order": "antiferromagnetic", "kind_of_order_is_decided_in_this_method": true, "net_moment_μB_per_formula_unit": 0.0, "site_moments_μB": {"Fe": [3.43, -3.43], "Ge": [0.04, -0.04], "O": [0.29, -0.29, 0.0]}, "with_spin_orbit": {"sizes_of_spin_moments_μB": {"Fe": 3.43, "O": {"from": 0.0, "to": 0.29}}}, "without_it_on_the_same_k_points": {"sizes_of_spin_moments_μB": {"Fe": 3.43, "O": {"from": 0.0, "to": 0.29}}}, "list_of_orders": [{"order": "the ground state's order (spins opposed in 1/4 of the Fe–Fe pairs at 2.90 Å, half at 4.10 Å and none at 8.71 Å)", "energy_meV_per_magnetic_atom": -28}, {"order": "spins opposed in 1/4 of the Fe–Fe pairs at 2.90 Å, half at 4.10 Å and half at 8.71 Å", "energy_meV_per_magnetic_atom": -21}, {"order": "spins opposed in 1/4 of the Fe–Fe pairs at 2.90 Å, half at 4.10 Å and all at 8.71 Å", "energy_meV_per_magnetic_atom": -12.3}, {"order": "spins opposed in half of the Fe–Fe pairs at 2.90 Å, all at 4.10 Å and none at 8.71 Å", "energy_meV_per_magnetic_atom": -7.0}, {"order": "parallel spins", "energy_meV_per_magnetic_atom": 0}]}, "structure": {"origin_choice": 2, "cell": {"a": 4.087, "c": 8.754}, "sites": [["Fe", "2c", 0.25, 0.25, 0.0095], ["Ge", "2c", 0.25, 0.25, 0.3349], ["O", "2a", 0.75, 0.25, 0], ["Te", "2c", 0.25, 0.25, 0.657]], "relaxed_in": "r²SCAN", "starting_structure": "a calculated one from the Open Quantum Materials Database"}, "ground_state": {"method": "r²SCAN", "program": "dft", "energy_above_hull_meV_per_atom": 217}, "notes_on_the_results": {"notes": ["By their coarse meshes of k-points, the list's energies can be several meV off.", "Spins are opposed in 1/4 of the Fe–Fe pairs at 2.89 Å and in half at 4.09 Å. The spins form (110) layers 2.9 Å apart, two up and two down. The pairs that O bridges at over 140° are Fe–O–Fe at 4.09 Å (175°), half opposed.", "This is the lowest state found from 12 collinear starts. The list's distances and energies, per Fe, are from rougher runs with fewer k-points, on the structure relaxed from parallel spins. With the two compared states relaxed and with the full k-points, this state lies 31 meV per Fe below parallel spins. The list leaves out further states, from +0.4 up.", "In its magnetic order, a distortion shifts atoms by up to 0.01 Å, which is averaged out in the structure that is given."]}}